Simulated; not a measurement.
{"formula": "ScGeNbO6", "space_group": "P4_2nm", "property": "Raman spectrum", "method": {"name": "harmonic modes at Γ, from force constants, Born charges and Raman tensors by perturbation theory in r²SCAN, with Placzek's formula for a powder's areas at 532 nm and 300 K, off resonance", "program": "The DFT code, with our own scripts for the modes, their symmetries and their areas", "known_error": "In our tests on 40 insulators, half of 110 measured Raman lines were met within 1.4%, and nine in ten within 7%; the line of largest area was the one that is measured strongest in 8 of 10 crystals (whose spectra we took from memory), and no efficiency was set against a measured one."}, "notes": ["Strongest means of largest area. Widths aren't calculated, and a narrow line may stand taller.", "Only a few kinds of bond are examined in naming a mode's motion, so it may also stretch others.", "Polar modes are given at their transverse frequencies, with only the Raman area that is scattered within about 15 cm⁻¹ of those. Their longitudinal and oblique waves scatter at other frequencies, and are left out of the lines, the total and the shares.", "Stability away from Γ wasn't calculated.", "The remaining notes are on the crystal's structure and ground state.", "The gap in r²SCAN is typically 20 to 30% too narrow, by our tests."], "caution": "Some of these results are doubtful; see the notes after them.", "structure": {"cell": {"a": 4.654, "c": 9.133}, "sites": [["Sc", "2a", 0, 0, 0], ["Ge", "2a", 0, 0, 0.3301], ["Nb", "2a", 0, 0, 0.6676], ["O", "4c", 0.1835, 0.1835, 0.4888], ["O", "4c", 0.1957, 0.1957, 0.1779], ["O", "4c", 0.2078, 0.2078, 0.8186]], "relaxed_in": "r²SCAN", "starting_structure": "a calculated one from the Alexandria database"}, "values": {"lines_allowed_by_symmetry": 34, "strongest_line_cm-1": 612, "strongest_line_percent_of_area": 17, "strongest_line_efficiency_1e-9_per_cm_per_sr": 160, "total_efficiency_1e-9_per_cm_per_sr": 950, "lines": [{"frequency_cm-1": 84, "symmetry": "E", "area_percent_of_strongest": 38, "kinetic_energy_and_motion": "Nb 61%, Ge 18%, Sc 16%"}, {"frequency_cm-1": 137, "symmetry": "B1", "area_percent_of_strongest": "<1", "kinetic_energy_and_motion": "O 100%"}, {"frequency_cm-1": 144, "symmetry": "E", "area_percent_of_strongest": "<1", "kinetic_energy_and_motion": "Sc 48%, Ge 42%"}, {"frequency_cm-1": 176, "symmetry": "B2", "area_percent_of_strongest": 6, "kinetic_energy_and_motion": "Nb 39%, Ge 30%, Sc 24%"}, {"frequency_cm-1": 230, "symmetry": "E", "area_percent_of_strongest": 33, "kinetic_energy_and_motion": "O 47%, Sc 24%, Nb 21%"}, {"frequency_cm-1": 252, "symmetry": "E", "area_percent_of_strongest": 4, "kinetic_energy_and_motion": "O 44%, Nb 28%, Sc 16%"}, {"frequency_cm-1": 260, "symmetry": "E", "area_percent_of_strongest": 18, "kinetic_energy_and_motion": "Ge 46%, O 32%"}, {"frequency_cm-1": 286, "symmetry": "B2", "area_percent_of_strongest": "<1", "kinetic_energy_and_motion": "Ge 41%, Nb 34%, O 25%"}, {"frequency_cm-1": 288, "symmetry": "E", "area_percent_of_strongest": 3, "kinetic_energy_and_motion": "O 79%"}, {"frequency_cm-1": 311, "symmetry": "E", "area_percent_of_strongest": 15, "kinetic_energy_and_motion": "O 66%, Sc 26%"}, {"frequency_cm-1": 328, "symmetry": "B1", "area_percent_of_strongest": 4, "kinetic_energy_and_motion": "O 100%"}, {"frequency_cm-1": 333, "symmetry": "A1", "area_percent_of_strongest": 33, "kinetic_energy_and_motion": "Nb 32%, O 31%, Sc 22%"}, {"frequency_cm-1": 339, "symmetry": "E", "area_percent_of_strongest": 7, "kinetic_energy_and_motion": "Sc 31%, Ge 24%, O 24%"}, {"frequency_cm-1": 349, "symmetry": "B2", "area_percent_of_strongest": 6, "kinetic_energy_and_motion": "Sc 56%, O 24%"}, {"frequency_cm-1": 356, "symmetry": "A1", "area_percent_of_strongest": 11, "kinetic_energy_and_motion": "Ge 31%, Sc 28%, Nb 22%"}, {"frequency_cm-1": 374, "symmetry": "A1", "area_percent_of_strongest": 20, "kinetic_energy_and_motion": "Sc 33%, Ge 29%, O 22%"}, {"frequency_cm-1": 417, "symmetry": "E", "area_percent_of_strongest": 32, "kinetic_energy_and_motion": "O 92%"}, {"frequency_cm-1": 433, "symmetry": "E", "area_percent_of_strongest": 68, "kinetic_energy_and_motion": "O 94%"}, {"frequency_cm-1": 434, "symmetry": "B1", "area_percent_of_strongest": 12, "kinetic_energy_and_motion": "O 100%"}, {"frequency_cm-1": 468, "symmetry": "E", "area_percent_of_strongest": "<1", "kinetic_energy_and_motion": "O 94%"}, {"frequency_cm-1": 469, "symmetry": "B2", "area_percent_of_strongest": "<1", "kinetic_energy_and_motion": "O 91%"}, {"frequency_cm-1": 501, "symmetry": "E", "area_percent_of_strongest": 8, "kinetic_energy_and_motion": "O 92%"}, {"frequency_cm-1": 502, "symmetry": "A1", "area_percent_of_strongest": 18, "kinetic_energy_and_motion": "O 100%; stretches Ge–O"}, {"frequency_cm-1": 523, "symmetry": "B2", "area_percent_of_strongest": 15, "kinetic_energy_and_motion": "O 93%; stretches Ge–O"}, {"frequency_cm-1": 528, "symmetry": "E", "area_percent_of_strongest": "<1", "kinetic_energy_and_motion": "O 95%; stretches Ge–O"}, {"frequency_cm-1": 543, "symmetry": "A1", "area_percent_of_strongest": 53, "kinetic_energy_and_motion": "O 97%"}, {"frequency_cm-1": 612, "symmetry": "A1", "area_percent_of_strongest": 100, "kinetic_energy_and_motion": "O 100%; stretches Nb–O"}, {"frequency_cm-1": 622, "symmetry": "E", "area_percent_of_strongest": 2, "kinetic_energy_and_motion": "O 94%; stretches Nb–O and Ge–O"}, {"frequency_cm-1": 630, "symmetry": "B2", "area_percent_of_strongest": 2, "kinetic_energy_and_motion": "O 97%; stretches Nb–O"}, {"frequency_cm-1": 703, "symmetry": "B2", "area_percent_of_strongest": 1, "kinetic_energy_and_motion": "O 81%; stretches Ge–O"}, {"frequency_cm-1": 717, "symmetry": "A1", "area_percent_of_strongest": 23, "kinetic_energy_and_motion": "O 99%; stretches Ge–O"}, {"frequency_cm-1": 731, "symmetry": "B2", "area_percent_of_strongest": 8, "kinetic_energy_and_motion": "O 84%; stretches Nb–O"}, {"frequency_cm-1": 794, "symmetry": "A1", "area_percent_of_strongest": 35, "kinetic_energy_and_motion": "O 100%; stretches Nb–O and Ge–O"}, {"frequency_cm-1": 829, "symmetry": "B2", "area_percent_of_strongest": "<1", "kinetic_energy_and_motion": "O 98%; stretches Nb–O and Ge–O"}], "optical_modes_by_where_symmetry_allows_them": {"Raman": "3B1 + 9B2", "Raman and infrared": "8A1 + 14E", "neither Raman nor infrared": "3A2"}, "mean_electronic_permittivity": 4.91}, "ground_state": {"method": "r²SCAN", "program": "dft", "energy_above_hull_meV_per_atom": 64, "magnetic_order": "none"}, "notes_on_the_results": {"notes": ["The line at 433 cm⁻¹ is 68% as strong as the strongest, so the calculation's error could make them change places.", "In the vibration at 612 cm⁻¹, with the largest move of an atom taken as 0.1 Å, the first-order changes of length include −0.06 to +0.07 Å for Ge–O (1.89 to 1.93 Å long, and changing most at 1.90), −0.10 to +0.07 Å for Nb–O (1.94 to 2.03 Å long, and changing most at 2.00) and −0.03 to +0.07 Å for Sc–O (2.07 to 2.15 Å long, and changing most at 2.07).", "For the three strongest lines, the sites with at least 15% of the kinetic energy are: O2 (51%), O3 (26%) and O1 (22%) in the A1 line at 612 cm⁻¹; O1 (51%) and O2 (37%) in the E line at 433 cm⁻¹; O2 (61%) and O3 (33%) in the A1 line at 543 cm⁻¹. An element's sites are numbered in the structure's order.", "With a least direct gap of only 2.55 eV in r²SCAN, the Raman strengths are rough, and in our test a gap of 1.2 eV gave ZnO the wrong strongest line. They grow fast as a gap narrows, so any error in the gap shows in them, and a laser of 2.33 eV that is near the real gap, or above it, gives other strengths, by resonance."]}, "run_times": {"this_property": ["r²SCAN DFPT Γ-point phonons, permittivity and Born charges with their ground state (18 atoms, 64 k-points, further k-points of its own for the field's response): 58 s on 16 vCPUs (Intel Xeon).", "r²SCAN DFPT Raman tensors and χ⁽²⁾ with their ground state (18 atoms, 75 k-points, further k-points of its own for the field's response): 2.0 min on 16 vCPUs (Intel Xeon).", "Together these used 47 vCPU-minutes."]}}